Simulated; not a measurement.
{"formula": "TlAgBiBr5", "space_group": "C2/c", "property": "orbital make-up of the electronic states", "method": {"name": "r²SCAN+rVV10, with Löwdin's projections of the states", "program": "our DFT code", "known_error": "In our tests on 61 crystals, our DFT code and VASP agreed within 0.05 eV on a centre and 1 point on a share nine times in ten, but another choice of orbitals often changes a share by 10 to 60% of itself, and typically moves a centre by 0.1 eV, or by 0.3 for an early metal's d and 0.7 for a metal's p."}, "notes": ["Our DFT code projects the states on free atoms' orbitals, made orthogonal by Löwdin's method, and our own script averages over energy, so counts and shares are approximate.", "A shell's centre is the mean energy of the middle 80% of its filled states, over all its element's atoms, and its marks are the means around their 10% and 90% points. Its count includes its share of the bonds, so a formally empty shell has one too.", "Energies are from the valence-band top, and states are counted down to −12 eV, or −17 for Tl 6s, Tl 6p, Bi 6s, Bi 6p and Br 4p. A shell may have gaps between its marks, so its centre is a mean and needn't be a level. Weight in a distant band can pull a mark far out, and the centre too.", "The shares of the highest filled and the lowest empty state are means over any states that are degenerate with them. Those within 0.3 eV can differ, since a flatter band nearby can outweigh that state.", "The rest of the states lies in shells that aren't named, such as most elements' outer s, or in no orbital, as between the atoms. Most metals' empty p shells aren't projected on, so their neighbours' counts and shares take in part of that weight.", "These states are calculated without spin–orbit coupling, which would split Bi 6p, Br 4p and Tl 6p.", "The remaining notes are on the crystal's structure and ground state.", "r²SCAN+rVV10 puts Cu's and Ag's filled d levels too high, so such a compound's gap is typically 1 to 2 eV too narrow, and can close.", "With spin–orbit coupling a gap in r²SCAN+rVV10 is usually too narrow, so it needn't be nearer the real one than the gap without."], "caution": "The crystal's structure or ground state is in some doubt; see the notes after the results.", "values": {"filled_shells": {"Tl 6s": {"electrons_per_atom": 2.0, "centre_eV": -3.61, "lower_mark_eV": -4.7, "upper_mark_eV": -0.5}, "Tl 6p": {"electrons_per_atom": 0.8, "centre_eV": null, "lower_mark_eV": null, "upper_mark_eV": -1.0}, "Ag 4d": {"electrons_per_atom": 9.9, "centre_eV": -2.09, "lower_mark_eV": -3.2, "upper_mark_eV": -0.5}, "Bi 6s": {"electrons_per_atom": 2.0, "centre_eV": -9.76, "lower_mark_eV": -13.0, "upper_mark_eV": -3.2}, "Bi 6p": {"electrons_per_atom": 2.0, "centre_eV": null, "lower_mark_eV": null, "upper_mark_eV": -2.0}, "Br 4p": {"electrons_per_atom": 5.4, "centre_eV": -1.89, "lower_mark_eV": -3.8, "upper_mark_eV": -0.5}}, "shares_within_0.3_eV_of_the_valence_band_top_percent": {"Br 4p": 66, "Ag 4d": 26, "Tl 6s": 4, "Bi 6s": 2, "the rest": 1}, "shares_within_0.3_eV_of_the_conduction_band_bottom_percent": {"Bi 6p": 60, "Br 4p": 19, "Tl 6p": 9, "the rest": 12}, "shares_of_the_highest_filled_state_percent": {"Br 4p": 67, "Ag 4d": 25, "Tl 6s": 4, "Bi 6s": 2, "the rest": 1}, "shares_of_the_lowest_empty_state_percent": {"Bi 6p": 62, "Br 4p": 15, "Tl 6p": 12, "the rest": 11}}, "structure": {"cell": {"a": 8.87, "b": 12.296, "c": 10.136, "beta": 106.61}, "sites": [["Tl", "4e", 0, 0.3845, 0.25], ["Ag", "4e", 0, 0.6591, 0.25], ["Bi", "4a", 0, 0, 0], ["Br", "4e", 0, 0.1095, 0.25], ["Br", "8f", 0.1406, 0.1971, 0.6219], ["Br", "8f", 0.1883, 0.4217, 0.9837]], "relaxed_in": "r²SCAN+rVV10", "starting_structure": "a calculated one from the Alexandria database"}, "ground_state": {"method": "r²SCAN+rVV10", "program": "our DFT code", "energy_above_hull_meV_per_atom": 52, "magnetic_order": "none"}, "notes_on_the_results": {"notes": ["Part of Tl 6p lies far down, among the s bands, which pull its lower mark down to −14.3 eV, and can pull its centre too, which comes out at −4.21 eV, so neither is given as a value.", "Part of Bi 6p lies far down, among the s bands, which pull its lower mark down to −12.7 eV, and can pull its centre too, which comes out at −4.28 eV, so neither is given as a value.", "The remaining notes are on the crystal's structure and ground state.", "The crystal's relaxation moved far from the starting structure."]}, "run_times": {"this_property": ["Our DFT code, r²SCAN+rVV10 single point with density of states (16 atoms, 48 k-points, 384-point k-mesh for the density of states): 67 s on 16 vCPUs (Intel Xeon)."]}}